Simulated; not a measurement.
{"material": "amorphous SiO₂/largely crystalline HfO₂ with an oxide layer of 75% Lu and 25% Sr", "family": "dipole layers between amorphous silica and largely crystalline hafnia", "design": {"dopant": "Lu", "codopant": "Sr", "share": 25}, "added_cations_1e14_per_cm2": {"Lu": 5.44, "Sr": 1.81}, "method": "Learned potentials made this structure. NEP89 quenched the two films, and PET-MAD relaxed them, and then, with every mass set to 25 u, melted the middle of the stack at 5000 K, held it at 3200 K for 4.5 ps, cooled it to 1400 K in 9 ps and then to 100 K, and relaxed it. r²SCAN at 500 eV (PAW, Γ point, dipole correction) then relaxed it for up to 12 steps, towards 0.12 eV/Å. Atoms tagged 0 stayed where the potentials put them, and those tagged 2 moved as one body. The undoped stacks' and crystalline oxides' values were calculated beforehand in the DFT code, with the same PAW files. A threshold shift is the vacuum step of a blank, which is the same stack with a layer of HfO₂, less this stack's.", "check_against_measurements": "This method missed its check: for six elements, differences between mean shifts were 0.32 V off, where 0.25 was allowed and predicting no change gives 0.44. That supports a large change's direction, and not its size. The other quantities are unchecked. No measured shift was compared for Lu. Measured with Sr alone, in other stacks: the most negative of five caps of unknown dose (Kirsch et al., Applied Physics Letters, 2008), whose shifts were 0.25 to 0.6 V in size (Sivasubramani et al., VLSI Symposium 2007).", "limits": "There is no silicon channel, gate metal or fixed charge, and the layer was put at the interface by hand. The potentials have no explicit long-range electrostatics. PET-MAD's energies favour large dipoles more than r²SCAN's do, so it probably exaggerates differences between layers. The slab's free faces can set its gap. The melt's height is fixed by an assumed volume for each oxide, which the added thickness mostly repeats.", "note": "This is one small glass. Its step scatters from glass to glass by 0.6 to 1.2 V, depending on the layer, so only the mean of many is a prediction. A state's shares are as the DFT code divides it among the atoms, and another division would give other shares.", "zero_of_the_shifts": "The blank only adds HfO₂ to HfO₂, which should shift nothing, yet its vacuum step lies 0.26 ± 0.05 V from that of the stack with no layer, for an unknown cause. So the zero of these shifts is unsure by about that much, and those from the blank were mostly more negative than the measured ones.", "threshold_shift_of_all_cells_V": {"mean": -0.418, "standard_error": 0.079, "cells": 126, "mean_from_the_stack_with_no_layer": -0.154}, "r2SCAN": {"vacuum_step_hafnia_less_silica_eV": -0.819, "slab_gap_eV": 4.023, "highest_filled_state_shares": {"Si": 0.02, "O": 0.94, "Hf": 0.02, "Lu": 0.01, "Sr": 0.01}, "lowest_empty_state_shares": {"Si": 0.03, "O": 0.57, "Hf": 0.15, "Lu": 0.15, "Sr": 0.1}, "threshold_shift_V": -0.781, "largest_force_left_eV_per_angstrom": 0.081, "dopants": {"Lu": {"effective_coordination_number": 4.87, "oxygen_bond_angstrom": 2.2, "share_of_its_oxygens_on_Si": 0.45, "share_of_its_oxygens_on_Hf": 0.59}, "Sr": {"effective_coordination_number": 5.06, "oxygen_bond_angstrom": 2.526, "share_of_its_oxygens_on_Si": 0.33, "share_of_its_oxygens_on_Hf": 0.78}}, "Si_O_Si_bridges": 42, "oxygens_on_one_Si": 12, "O_O_bonds": 0}, "structure_from_the_learned_potentials": {"cell_angstrom": [10.5, 10.5, 29.0], "elements": "Si Si Si Si O Si O O O O O O O O Si O Si O O O O Si Si O Si O Si Si O Si O Si O O Si O O Si Si O Si O O O Si O Si O O O O O O O O Si O O O Si O O O O O O Si O O O Si O O O O Hf Hf Hf O O Hf O Hf O Hf O O Hf O O Hf Hf O O Hf Hf O O Hf Hf O O O O Hf O O Hf O Hf O O Hf O O O O O O O Hf O O O O Hf Hf O O O O O Hf Hf O O O O O O O O Hf Hf O O Lu Lu Lu O Sr O Lu O Lu Lu O O Sr O O O O", "tags": "1011010101001010100110011001000000101001000111001101111100101101010111101222222221111221111221211111112211122121212122121112112122111222121222221111111111111111111", "positions_angstrom": [[2.381, 9.663, 11.699], [0.029, 0.477, 6.198], [0.938, 3.176, 13.722], [1.318, 1.012, 9.78], [0.359, 4.674, 5.559], [7.074, 3.044, 10.924], [9.82, 3.483, 7.581], [7.338, 1.47, 11.363], [0.684, 6.24, 7.769], [3.57, 9.222, 10.652], [0.181, 1.954, 5.547], [3.672, 9.9, 7.851], [10.404, 7.345, 9.98], [10.15, 7.222, 5.57], [4.474, 3.896, 9.51], [7.643, 7.976, 5.648], [10.359, 6.024, 9.103], [6.54, 6.491, 7.446], [8.519, 3.264, 5.278], [5.803, 10.336, 9.832], [1.19, 1.583, 14.188], [5.299, 6.483, 8.458], [2.772, 0.63, 7.249], [1.287, 3.434, 12.17], [7.189, 10.388, 10.753], [7.267, 3.893, 7.501], [9.726, 9.904, 8.719], [1.395, 3.652, 10.595], [4.418, 3.445, 7.95], [9.18, 8.419, 6.075], [9.658, 9.838, 5.399], [4.358, 3.107, 6.379], [4.987, 6.878, 5.367], [2.139, 1.494, 8.477], [6.047, 7.515, 15.973], [1.559, 10.446, 6.407], [2.435, 9.926, 13.33], [0.732, 6.16, 6.139], [6.57, 6.749, 5.858], [5.187, 7.982, 9.048], [3.713, 6.039, 6.03], [9.44, 8.628, 7.694], [3.912, 6.239, 7.634], [5.539, 3.042, 10.403], [4.518, 9.422, 9.314], [10.169, 10.071, 13.394], [8.556, 4.02, 8.456], [9.779, 0.637, 7.643], [1.942, 4.071, 14.555], [9.067, 7.548, 12.134], [2.232, 6.563, 5.637], [0.523, 2.367, 10.064], [5.216, 5.363, 9.612], [7.235, 9.677, 12.187], [8.206, 3.261, 9.802], [0.108, 7.405, 11.598], [7.074, 5.351, 5.208], [8.817, 5.601, 8.778], [6.364, 6.093, 15.22], [9.993, 3.36, 5.97], [0.574, 4.87, 9.973], [2.104, 0.673, 11.144], [3.708, 4.437, 5.682], [0.606, 10.074, 9.504], [3.584, 1.677, 6.29], [0.53, 6.068, 12.398], [7.146, 3.866, 5.876], [2.977, 3.783, 10.15], [1.258, 8.524, 11.682], [8.468, 10.087, 9.758], [1.045, 10.417, 14.126], [5.812, 2.971, 5.646], [0.789, 0.5, 20.136], [0.776, 6.612, 23.74], [7.78, 6.612, 23.732], [4.279, 10.493, 22.262], [6.028, 2.658, 23.362], [7.779, 10.495, 22.264], [6.028, 4.128, 21.97], [9.531, 6.657, 21.777], [9.528, 2.657, 23.369], [9.856, 0.45, 17.845], [4.044, 9.329, 17.512], [7.823, 0.01, 20.139], [7.846, 3.986, 18.748], [6.03, 6.656, 21.777], [9.529, 4.128, 21.978], [4.045, 4.178, 18.559], [2.402, 5.519, 18.054], [4.199, 5.52, 20.087], [6.487, 0.474, 16.132], [7.779, 5.243, 22.259], [7.775, 3.805, 23.79], [7.546, 2.49, 19.97], [0.779, 5.245, 22.265], [9.378, 1.172, 19.709], [2.32, 8.1, 17.619], [0.816, 8.226, 19.656], [0.727, 4.277, 18.422], [2.692, 1.24, 19.691], [6.857, 8.833, 15.383], [6.011, 4.762, 18.23], [2.525, 1.409, 21.78], [2.528, 9.381, 21.978], [0.67, 9.355, 17.636], [8.368, 0.689, 15.18], [6.344, 2.236, 14.789], [0.777, 10.495, 22.265], [6.03, 1.405, 21.779], [6.18, 6.845, 19.52], [2.525, 6.659, 21.781], [4.558, 2.309, 19.008], [4.279, 5.244, 22.261], [9.692, 2.943, 18.787], [4.28, 6.61, 23.735], [6.712, 7.216, 17.463], [9.528, 9.38, 21.973], [4.279, 3.803, 23.788], [4.306, 0.106, 20.167], [6.029, 9.377, 21.973], [6.134, 1.028, 19.49], [9.12, 6.836, 14.655], [7.677, 5.386, 20.155], [0.778, 1.363, 23.74], [7.805, 7.877, 19.795], [9.622, 7.095, 19.674], [2.528, 2.657, 23.365], [2.204, 3.112, 19.145], [7.777, 9.054, 23.79], [0.775, 9.055, 23.791], [2.506, 0.188, 17.975], [0.824, 5.61, 20.129], [2.511, 7.004, 19.512], [2.527, 7.908, 23.366], [4.279, 9.052, 23.789], [0.779, 3.805, 23.792], [4.403, 7.914, 19.153], [7.779, 1.362, 23.739], [9.49, 5.501, 18.333], [4.278, 1.361, 23.734], [2.529, 4.13, 21.976], [9.528, 1.408, 21.783], [6.029, 7.906, 23.362], [9.528, 7.906, 23.363], [5.924, 10.1, 18.002], [7.094, 1.888, 17.509], [8.483, 8.858, 13.732], [8.592, 6.434, 16.587], [6.144, 4.045, 15.943], [9.758, 7.961, 17.59], [2.681, 6.043, 15.656], [7.515, 3.854, 12.266], [9.156, 5.492, 13.084], [9.772, 3.348, 13.92], [9.386, 2.178, 16.548], [8.012, 1.947, 13.484], [4.102, 4.037, 16.544], [8.198, 4.152, 16.61], [2.799, 2.016, 16.002], [1.065, 9.897, 15.676], [4.473, 7.821, 16.119], [4.502, 0.193, 15.998], [0.688, 3.293, 16.722]]}, "structure_after_r2SCAN": {"cell_angstrom": [10.5, 10.5, 29.0], "elements": "Si Si Si Si O Si O O O O O O O O Si O Si O O O O Si Si O Si O Si Si O Si O Si O O Si O O Si Si O Si O O O Si O Si O O O O O O O O Si O O O Si O O O O O O Si O O O Si O O O O Hf Hf Hf O O Hf O Hf O Hf O O Hf O O Hf Hf O O Hf Hf O O Hf Hf O O O O Hf O O Hf O Hf O O Hf O O O O O O O Hf O O O O Hf Hf O O O O O Hf Hf O O O O O O O O Hf Hf O O Lu Lu Lu O Sr O Lu O Lu Lu O O Sr O O O O", "tags": "1011010101001010100110011001000000101001000111001101111100101101010111101222222221111221111221211111112211122121212122121112112122111222121222221111111111111111111", "positions_angstrom": [[2.45, 9.698, 11.696], [0.029, 0.477, 6.198], [1.083, 3.271, 13.712], [1.314, 1.012, 9.777], [0.359, 4.674, 5.559], [7.091, 3.054, 10.923], [9.82, 3.483, 7.581], [7.354, 1.486, 11.368], [0.684, 6.24, 7.769], [3.632, 9.261, 10.653], [0.181, 1.954, 5.547], [3.672, 9.9, 7.851], [10.458, 7.359, 9.963], [10.15, 7.222, 5.57], [4.484, 3.896, 9.507], [7.643, 7.976, 5.648], [10.363, 6.026, 9.103], [6.54, 6.491, 7.446], [8.519, 3.264, 5.278], [5.841, 10.345, 9.816], [1.317, 1.685, 14.215], [5.299, 6.483, 8.458], [2.772, 0.63, 7.249], [1.334, 3.424, 12.135], [7.212, 10.406, 10.757], [7.267, 3.893, 7.501], [9.726, 9.904, 8.719], [1.404, 3.65, 10.568], [4.418, 3.445, 7.95], [9.18, 8.419, 6.075], [9.658, 9.838, 5.399], [4.358, 3.107, 6.379], [4.987, 6.878, 5.367], [2.139, 1.494, 8.477], [6.276, 7.631, 15.916], [1.559, 10.446, 6.407], [2.563, 10.008, 13.307], [0.732, 6.16, 6.139], [6.57, 6.749, 5.858], [5.193, 7.984, 9.043], [3.713, 6.039, 6.03], [9.44, 8.628, 7.694], [3.912, 6.239, 7.634], [5.55, 3.054, 10.416], [4.549, 9.435, 9.303], [10.342, 10.185, 13.324], [8.556, 4.02, 8.456], [9.779, 0.637, 7.643], [2.155, 4.171, 14.448], [9.167, 7.63, 12.122], [2.232, 6.563, 5.637], [0.512, 2.362, 10.061], [5.224, 5.363, 9.609], [7.301, 9.685, 12.178], [8.205, 3.232, 9.779], [0.193, 7.424, 11.575], [7.074, 5.351, 5.208], [8.817, 5.601, 8.778], [6.588, 6.223, 15.132], [9.993, 3.36, 5.97], [0.567, 4.854, 9.946], [2.124, 0.688, 11.123], [3.708, 4.437, 5.682], [0.607, 10.072, 9.503], [3.584, 1.677, 6.29], [0.567, 6.055, 12.342], [7.146, 3.866, 5.876], [2.983, 3.787, 10.121], [1.377, 8.504, 11.696], [8.48, 10.111, 9.751], [1.19, 10.517, 14.115], [5.812, 2.971, 5.646], [1.086, 0.626, 20.053], [1.079, 6.75, 23.669], [8.083, 6.75, 23.662], [4.582, 10.631, 22.191], [6.332, 2.796, 23.292], [8.082, 10.633, 22.193], [6.332, 4.266, 21.899], [9.834, 6.795, 21.706], [9.831, 2.795, 23.298], [10.131, 0.622, 17.774], [4.311, 9.473, 17.471], [8.122, 0.165, 20.066], [8.138, 4.123, 18.678], [6.333, 6.794, 21.706], [9.832, 4.267, 21.908], [4.318, 4.316, 18.499], [2.694, 5.671, 17.98], [4.5, 5.656, 20.02], [6.743, 0.608, 16.104], [8.082, 5.381, 22.188], [8.078, 3.943, 23.719], [7.843, 2.639, 19.903], [1.082, 5.383, 22.194], [9.672, 1.331, 19.641], [2.594, 8.263, 17.598], [1.09, 8.359, 19.623], [1.024, 4.418, 18.351], [2.99, 1.392, 19.619], [7.084, 8.952, 15.345], [6.289, 4.87, 18.156], [2.828, 1.547, 21.709], [2.831, 9.519, 21.908], [0.935, 9.51, 17.642], [8.59, 0.787, 15.113], [6.564, 2.366, 14.76], [1.08, 10.633, 22.194], [6.334, 1.543, 21.708], [6.458, 6.98, 19.468], [2.828, 6.798, 21.71], [4.844, 2.449, 18.942], [4.582, 5.382, 22.19], [9.988, 3.103, 18.734], [4.584, 6.748, 23.664], [6.944, 7.333, 17.402], [9.831, 9.518, 21.902], [4.583, 3.941, 23.717], [4.6, 0.249, 20.092], [6.333, 9.516, 21.902], [6.426, 1.175, 19.429], [9.361, 6.988, 14.636], [7.997, 5.528, 20.08], [1.081, 1.501, 23.669], [8.088, 8.005, 19.722], [9.903, 7.214, 19.624], [2.832, 2.795, 23.294], [2.497, 3.271, 19.106], [8.08, 9.192, 23.719], [1.079, 9.193, 23.72], [2.784, 0.356, 17.896], [1.118, 5.74, 20.063], [2.796, 7.146, 19.455], [2.83, 8.046, 23.296], [4.582, 9.19, 23.718], [1.082, 3.943, 23.722], [4.69, 8.058, 19.114], [8.082, 1.5, 23.668], [9.804, 5.644, 18.251], [4.581, 1.499, 23.663], [2.832, 4.268, 21.905], [9.831, 1.546, 21.712], [6.332, 8.044, 23.292], [9.831, 8.044, 23.292], [6.208, 10.244, 17.944], [7.373, 2.052, 17.447], [8.651, 8.976, 13.711], [8.846, 6.615, 16.571], [6.41, 4.18, 15.909], [10.026, 8.123, 17.551], [2.984, 6.124, 15.567], [7.592, 3.889, 12.229], [9.209, 5.582, 13.119], [9.922, 3.456, 13.961], [9.659, 2.331, 16.451], [8.184, 2.033, 13.437], [4.356, 4.16, 16.473], [8.482, 4.312, 16.526], [3.093, 2.141, 15.895], [1.245, 9.984, 15.647], [4.711, 7.949, 16.082], [4.769, 0.312, 15.942], [0.988, 3.408, 16.669]]}, "run_times": ["melt and quench of 2 cells with the learned potential PET-MAD, 64 runs (163 atoms): 2,035 to 5,457 s each on 4 vCPUs (AMD EPYC, Intel Xeon).", "r²SCAN relaxation, 127 runs (163 atoms): 138 to 1,285 s each on 16 vCPUs (AMD EPYC, Intel Xeon).", "HSE06 single point, 4 runs (163 atoms): 678 to 1,212 s each on 16 vCPUs (Intel Xeon)."]}